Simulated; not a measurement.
{"formula": "BeIn2S4", "space_group": "I-42m", "property": "spin–orbit splittings at the band edges", "method": {"name": "r²SCAN with spin–orbit coupling", "program": "dft", "known_error": "In our tests on 11 semiconductors with no atom heavier than tellurium, r²SCAN's split-off energies were typically 5% under the measured ones (in Carrier and Wei, arXiv:cond-mat/0403409), while its gaps are usually too narrow, and its spin splittings have had only one test against measurement (Sakano et al., arXiv:1205.3005)."}, "notes": ["The bands, and so the gap, were made self-consistent with spin–orbit coupling, with no atom moved.", "The remaining notes are on the crystal's structure and ground state.", "The gap in r²SCAN is typically 20 to 30% too narrow, by our tests."], "structure": {"cell": {"a": 5.63, "c": 10.083}, "sites": [["Be", "2a", 0, 0, 0], ["In", "4d", 0, 0.5, 0.25], ["S", "8i", 0.2306, 0.2306, 0.1046]], "relaxed_in": "r²SCAN", "starting_structure": "a calculated one, made by putting other elements into a structure from the Materials Project or the Crystallography Open Database and relaxing it with the learned potential PET-OMat"}, "values": {"r²SCAN_gap_without_the_coupling_eV": 2.18, "r²SCAN_gap_with_the_coupling_eV": 2.17, "valence_top_at": "Γ", "conduction_bottom_at": "Γ", "valence_spin_splitting_meV": 0, "valence_spin_splitting_coefficient_α_eV_Å": "under 0.05", "conduction_spin_splitting_meV": 0, "conduction_spin_splitting_coefficient_α_eV_Å": "under 0.05"}, "ground_state": {"method": "r²SCAN", "program": "dft", "energy_above_hull_meV_per_atom": 19, "magnetic_order": "none"}, "notes_on_the_results": {"notes": ["Without the coupling, neither edge is a threefold level that lies clear of the other bands, so no split-off energy is given.", "Spins at the valence edge: the band's two branches lie within 1 meV of each other. Near Γ they have no splitting that is linear in k, or one with a coefficient under 0.05 eV Å. The fit gives about 0.035, which is too small to be resolved here.", "Spins at the conduction edge: the band's two branches lie within 1 meV of each other. Near Γ they have no splitting that is linear in k, or one with a coefficient under 0.05 eV Å."]}, "run_times": {"this_property": ["r²SCAN+SOC single point with band energies (7 atoms, 75 k-points, with a search for the band edges over many further k-points): 23 s on 16 vCPUs (Intel Xeon)."]}}